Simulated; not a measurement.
{"formula": "ZrNb3S6", "space_group": "P6_322", "property": "a calculation that gave no result", "of": {"calculation": "magnetocrystalline anisotropy", "settings": {"functional": "r2SCAN", "self-consistent": false}}, "method": {"name": "magnetocrystalline anisotropy, for the crystal as relaxed in r²SCAN", "program": "dft"}, "notes": ["The remaining notes are on the crystal's structure and ground state.", "r²SCAN can give a metal moments that are too large, or that the real one lacks, and can choose the wrong order."], "caution": "The crystal's structure or ground state is in some doubt; see the notes after the results.", "structure": {"cell": {"a": 5.808, "c": 13.135}, "sites": [["Zr", "2c", "1/3", "2/3", 0.25], ["Nb", "2a", 0, 0, 0], ["Nb", "4f", "1/3", "2/3", 0.5012], ["S", "12i", 0.0007, 0.3323, 0.88]], "relaxed_in": "r²SCAN", "starting_structure": "a calculated one from the Open Quantum Materials Database"}, "ground_state": {"method": "r²SCAN", "program": "dft", "energy_above_hull_meV_per_atom": 7, "magnetic_order": "ferromagnetic", "kind_of_order_is_decided_in_this_method": false}, "notes_on_the_results": {"notes": ["The anisotropy is not settled, since the spins' response to spin–orbit coupling could not be solved.", "The remaining notes are on the crystal's structure and ground state.", "The magnetic order is undecided, since the lowest states are too close to rank with confidence.", "The ground state's bands, in r²SCAN, touch or overlap only slightly, and that functional can close a real gap."]}, "run_times": {"this_calculation": ["r²SCAN single point with force-theorem magnetic anisotropy, stopped by an error (20 atoms, 147 k-points, spin-polarised): 1.8 min on 16 vCPUs (AMD EPYC)."]}}